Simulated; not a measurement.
{"material": "amorphous SiO₂/largely crystalline HfO₂ with an oxide layer of 75% Nb and 25% Sc", "family": "dipole layers between amorphous silica and largely crystalline hafnia", "design": {"dopant": "Sc", "codopant": "Nb", "share": 75}, "added_cations_1e14_per_cm2": {"Nb": 5.44, "Sc": 1.81}, "method": "Learned potentials made this structure. NEP89 quenched the two films, and PET-MAD relaxed them, and then, with every mass set to 25 u, melted the middle of the stack at 5000 K, held it at 3200 K for 4.5 ps, cooled it to 1400 K in 9 ps and then to 100 K, and relaxed it. r²SCAN at 500 eV (PAW, Γ point, dipole correction) then relaxed it for up to 12 steps, towards 0.12 eV/Å. Atoms tagged 0 stayed where the potentials put them, and those tagged 2 moved as one body. The undoped stacks' and crystalline oxides' values were calculated beforehand in the DFT code, with the same PAW files. A threshold shift is the vacuum step of a blank, which is the same stack with a layer of HfO₂, less this stack's.", "check_against_measurements": "This method missed its check: for six elements, differences between mean shifts were 0.32 V off, where 0.25 was allowed and predicting no change gives 0.44. That supports a large change's direction, and not its size. The other quantities are unchecked. No measured shift was compared for Nb. Measured with Sc alone, in other stacks: −0.05 V for a whole film of its oxide, with fixed charge taken out (Adachi et al., ECS Transactions 11(4), 157, 2007).", "limits": "There is no silicon channel, gate metal or fixed charge, and the layer was put at the interface by hand. The potentials have no explicit long-range electrostatics. PET-MAD's energies favour large dipoles more than r²SCAN's do, so it probably exaggerates differences between layers. The slab's free faces can set its gap. The melt's height is fixed by an assumed volume for each oxide, which the added thickness mostly repeats.", "note": "This is one small glass. Its step scatters from glass to glass by 0.6 to 1.2 V, depending on the layer, so only the mean of many is a prediction. A state's shares are as the DFT code divides it among the atoms, and another division would give other shares.", "zero_of_the_shifts": "The blank only adds HfO₂ to HfO₂, which should shift nothing, yet its vacuum step lies 0.26 ± 0.05 V from that of the stack with no layer, for an unknown cause. So the zero of these shifts is unsure by about that much, and those from the blank were mostly more negative than the measured ones. This layer's mean shift is negative from the blank and positive from the stack with no layer, so the calculation doesn't show which way it moves a threshold.", "threshold_shift_of_all_cells_V": {"mean": -0.205, "standard_error": 0.066, "cells": 126, "mean_from_the_stack_with_no_layer": 0.056}, "r2SCAN": {"vacuum_step_hafnia_less_silica_eV": -1.637, "slab_gap_eV": 3.287, "highest_filled_state_shares": {"O": 0.95, "Si": 0.0, "Hf": 0.04, "Sc": 0.0, "Nb": 0.01}, "lowest_empty_state_shares": {"O": 0.31, "Si": 0.0, "Hf": 0.05, "Sc": 0.0, "Nb": 0.65}, "threshold_shift_V": 0.015, "largest_force_left_eV_per_angstrom": 1.396, "dopants": {"Nb": {"effective_coordination_number": 4.37, "oxygen_bond_angstrom": 1.908, "share_of_its_oxygens_on_Si": 0.11, "share_of_its_oxygens_on_Hf": 0.7}, "Sc": {"effective_coordination_number": 4.79, "oxygen_bond_angstrom": 2.053, "share_of_its_oxygens_on_Si": 0.1, "share_of_its_oxygens_on_Hf": 0.5}}, "Si_O_Si_bridges": 44, "oxygens_on_one_Si": 8, "O_O_bonds": 0}, "structure_from_the_learned_potentials": {"cell_angstrom": [10.5, 10.5, 29.0], "elements": "O Si O Si O O O Si Si Si Si O O O O O O O Si O O O O O O O O Si Si O O O Si Si Si Si O O O O O Si O Si Si O O Si O O O Si Si Si O O Si O O O O O O O O O O Si Si O O Si O O O O Hf O Hf O Hf O O O O O O O Hf O O O O Hf O Hf Hf Hf Hf Hf O O O O O O O O Hf Hf O O O O O O O O Hf Hf O O Hf O Hf O O Hf O Hf O Hf O O Hf O Hf O Hf Hf O Hf O O O Sc O O O O O O O Nb Nb Nb O O O O O O O O Nb Nb Sc Nb O O", "tags": "11100011011101111000110011011101001011001111000111100000000100000100000112211211111112122112122122112222121111211122211212222222211211212212112211111111111111111111111111", "positions_angstrom": [[9.642, 4.309, 13.206], [3.639, 2.276, 11.874], [6.564, 2.633, 9.539], [8.991, 2.382, 6.169], [5.299, 9.043, 7.068], [9.316, 6.219, 5.083], [6.839, 0.942, 14.256], [8.188, 0.646, 11.559], [4.609, 7.704, 7.651], [0.457, 4.79, 10.251], [9.227, 3.25, 12.054], [1.758, 10.317, 10.115], [9.418, 9.768, 7.431], [0.041, 9.376, 12.081], [6.928, 5.618, 9.467], [3.201, 6.034, 12.779], [4.277, 5.139, 9.446], [3.86, 3.095, 7.957], [1.38, 1.75, 6.528], [6.755, 5.609, 5.076], [2.845, 3.091, 13.05], [4.916, 7.591, 9.238], [10.026, 8.776, 5.082], [5.055, 3.831, 5.817], [7.667, 3.656, 11.68], [8.508, 0.861, 9.946], [8.08, 2.36, 7.523], [5.452, 6.175, 9.891], [9.262, 8.723, 12.875], [0.905, 5.701, 11.504], [10.437, 7.407, 7.281], [9.184, 1.65, 12.365], [5.292, 5.45, 5.749], [2.692, 6.386, 6.1], [2.626, 0.9, 9.281], [8.342, 5.941, 8.709], [5.528, 6.386, 11.486], [9.721, 5.52, 9.45], [0.071, 2.704, 6.442], [8.96, 0.892, 5.465], [1.768, 4.376, 9.392], [0.968, 9.079, 10.775], [10.264, 3.435, 10.826], [1.823, 6.744, 12.338], [9.948, 10.167, 5.933], [8.339, 5.241, 7.268], [8.464, 3.611, 5.25], [7.514, 1.534, 8.805], [10.432, 8.567, 9.632], [1.384, 10.216, 14.606], [4.986, 3.217, 11.649], [4.161, 2.634, 6.435], [5.199, 0.071, 7.583], [8.218, 5.172, 5.649], [0.951, 0.298, 5.93], [2.693, 2.35, 5.763], [10.4, 7.28, 5.65], [2.547, 5.174, 7.193], [3.906, 0.121, 8.562], [2.046, 7.976, 11.277], [8.208, 7.57, 8.55], [5.4, 6.366, 7.116], [3.919, 6.022, 5.066], [6.625, 0.3, 8.291], [1.715, 1.569, 8.092], [2.998, 2.051, 10.384], [4.995, 1.237, 6.457], [9.597, 8.398, 8.281], [3.162, 4.442, 8.521], [3.12, 7.67, 6.994], [1.366, 6.71, 5.249], [6.43, 2.747, 11.148], [8.236, 2.905, 19.808], [1.8, 9.714, 23.93], [1.801, 6.216, 23.934], [8.111, 5.482, 19.35], [4.089, 4.407, 19.727], [1.798, 2.714, 23.93], [6.316, 9.658, 18.463], [7.166, 2.698, 16.799], [3.903, 0.927, 19.787], [0.249, 5.944, 20.153], [0.2, 2.754, 20.251], [5.331, 6.185, 20.285], [2.892, 6.015, 19.897], [4.205, 4.467, 21.92], [2.128, 9.248, 16.697], [9.455, 4.472, 21.919], [2.951, 7.965, 23.506], [4.994, 7.996, 18.365], [7.723, 0.612, 18.862], [9.458, 7.964, 21.921], [2.716, 4.502, 17.97], [2.948, 0.965, 23.503], [6.726, 0.967, 22.117], [0.768, 8.324, 15.377], [0.365, 9.714, 22.401], [5.616, 6.216, 22.405], [1.156, 9.709, 18.508], [3.675, 7.921, 19.904], [9.452, 0.971, 21.918], [1.48, 4.467, 22.116], [9.491, 9.718, 23.869], [9.489, 2.719, 23.87], [2.018, 2.518, 16.074], [9.493, 6.216, 23.876], [7.153, 9.726, 16.481], [10.092, 8.688, 17.144], [8.332, 8.016, 16.45], [6.518, 6.446, 18.619], [6.73, 4.468, 22.114], [2.762, 9.772, 19.949], [0.095, 1.13, 18.18], [2.855, 2.697, 19.713], [4.201, 0.966, 21.92], [7.052, 6.216, 23.933], [4.242, 9.717, 23.878], [5.33, 2.684, 20.285], [3.184, 3.916, 14.796], [8.197, 0.967, 23.502], [5.36, 9.767, 20.27], [4.242, 6.214, 23.874], [8.201, 7.965, 23.504], [1.485, 7.966, 22.114], [2.948, 4.464, 23.504], [7.049, 2.718, 23.931], [6.732, 7.965, 22.116], [5.612, 2.717, 22.404], [7.051, 9.715, 23.931], [6.625, 2.496, 18.7], [4.153, 0.248, 15.22], [5.613, 9.715, 22.405], [7.676, 8.136, 18.482], [6.941, 6.379, 16.691], [0.362, 2.717, 22.401], [4.675, 3.057, 15.47], [8.199, 4.467, 23.504], [1.476, 0.966, 22.114], [9.44, 1.098, 19.824], [0.364, 6.217, 22.404], [5.617, 4.418, 18.273], [1.526, 2.656, 18.121], [4.207, 7.972, 21.923], [4.239, 2.716, 23.873], [6.642, 1.196, 11.685], [5.264, 10.452, 13.505], [1.351, 6.574, 16.652], [0.125, 4.342, 18.183], [4.527, 5.519, 14.883], [4.724, 8.486, 13.478], [8.066, 9.669, 12.224], [1.796, 7.811, 18.894], [6.817, 6.735, 13.904], [1.46, 5.953, 18.359], [9.552, 4.485, 19.843], [7.712, 1.071, 15.828], [9.012, 7.149, 12.609], [9.347, 6.498, 15.427], [7.44, 4.368, 14.622], [2.554, 0.823, 17.987], [9.397, 1.199, 15.561], [9.355, 8.904, 14.528], [3.983, 0.818, 12.425], [0.01, 9.905, 20.19], [8.536, 5.716, 13.946], [2.496, 0.494, 15.815], [6.053, 4.472, 15.946], [5.018, 6.718, 13.292], [1.194, 7.276, 13.746], [5.252, 0.969, 18.256]]}, "structure_after_r2SCAN": {"cell_angstrom": [10.5, 10.5, 29.0], "elements": "O Si O Si O O O Si Si Si Si O O O O O O O Si O O O O O O O O Si Si O O O Si Si Si Si O O O O O Si O Si Si O O Si O O O Si Si Si O O Si O O O O O O O O O O Si Si O O Si O O O O Hf O Hf O Hf O O O O O O O Hf O O O O Hf O Hf Hf Hf Hf Hf O O O O O O O O Hf Hf O O O O O O O O Hf Hf O O Hf O Hf O O Hf O Hf O Hf O O Hf O Hf O Hf Hf O Hf O O O Sc O O O O O O O Nb Nb Nb O O O O O O O O Nb Nb Sc Nb O O", "tags": "11100011011101111000110011011101001011001111000111100000000100000100000112211211111112122112122122112222121111211122211212222222211211212212112211111111111111111111111111", "positions_angstrom": [[9.482, 4.22, 13.204], [3.552, 2.386, 11.804], [6.423, 2.644, 9.436], [8.991, 2.382, 6.169], [5.299, 9.043, 7.068], [9.316, 6.219, 5.083], [6.798, 1.18, 14.055], [8.115, 0.678, 11.438], [4.609, 7.704, 7.651], [0.459, 4.748, 10.228], [9.19, 3.177, 11.984], [1.802, 10.308, 10.091], [9.418, 9.768, 7.431], [0.066, 9.362, 11.947], [6.928, 5.642, 9.5], [3.201, 5.964, 12.84], [4.264, 5.157, 9.47], [3.86, 3.095, 7.957], [1.38, 1.75, 6.528], [6.755, 5.609, 5.076], [2.601, 3.296, 12.747], [4.916, 7.595, 9.244], [10.026, 8.776, 5.082], [5.055, 3.831, 5.817], [7.673, 3.576, 11.492], [8.5, 0.984, 9.876], [8.08, 2.36, 7.523], [5.447, 6.194, 9.935], [9.212, 8.738, 12.579], [0.912, 5.67, 11.469], [10.437, 7.407, 7.281], [9.118, 1.592, 12.328], [5.292, 5.45, 5.749], [2.692, 6.386, 6.1], [2.638, 0.902, 9.252], [8.342, 5.941, 8.709], [5.548, 6.431, 11.547], [9.704, 5.478, 9.458], [0.071, 2.704, 6.442], [8.96, 0.892, 5.465], [1.762, 4.347, 9.367], [1.046, 9.041, 10.695], [10.3, 3.392, 10.837], [1.881, 6.71, 12.252], [9.948, 10.167, 5.933], [8.339, 5.241, 7.268], [8.464, 3.611, 5.25], [7.452, 1.578, 8.763], [10.489, 8.523, 9.587], [1.421, 10.371, 14.225], [4.951, 3.259, 11.619], [4.161, 2.634, 6.435], [5.199, 0.071, 7.583], [8.218, 5.172, 5.649], [0.951, 0.298, 5.93], [2.693, 2.35, 5.763], [10.4, 7.28, 5.65], [2.547, 5.174, 7.193], [3.906, 0.121, 8.562], [2.125, 7.925, 11.174], [8.208, 7.57, 8.55], [5.4, 6.366, 7.116], [3.919, 6.022, 5.066], [6.625, 0.3, 8.291], [1.715, 1.569, 8.092], [3.023, 2.068, 10.303], [4.995, 1.237, 6.457], [9.597, 8.398, 8.281], [3.162, 4.442, 8.521], [3.12, 7.67, 6.994], [1.366, 6.71, 5.249], [6.348, 2.753, 11.047], [8.042, 3.018, 19.353], [1.588, 9.861, 23.452], [1.589, 6.363, 23.456], [7.897, 5.596, 18.974], [3.9, 4.558, 19.26], [1.587, 2.861, 23.452], [6.129, 9.783, 17.917], [7.116, 2.985, 16.335], [3.747, 1.091, 19.305], [0.038, 6.092, 19.694], [-0.01, 2.894, 19.79], [5.128, 6.333, 19.816], [2.7, 6.173, 19.449], [3.994, 4.614, 21.443], [2.068, 9.449, 16.346], [9.243, 4.619, 21.442], [2.739, 8.112, 23.028], [4.814, 8.144, 17.873], [7.62, 0.811, 18.108], [9.247, 8.111, 21.443], [2.556, 4.664, 17.54], [2.736, 1.112, 23.025], [6.514, 1.114, 21.639], [0.746, 8.54, 15.056], [0.153, 9.861, 21.923], [5.404, 6.363, 21.927], [0.953, 9.854, 18.05], [3.496, 8.084, 19.422], [9.24, 1.118, 21.44], [1.268, 4.614, 21.638], [9.28, 9.865, 23.391], [9.278, 2.866, 23.392], [1.949, 2.734, 15.644], [9.281, 6.363, 23.398], [6.938, 9.793, 15.976], [9.956, 8.799, 16.676], [8.082, 8.049, 15.844], [6.373, 6.619, 18.2], [6.518, 4.614, 21.637], [2.597, 9.94, 19.465], [-0.034, 1.295, 17.744], [2.677, 2.853, 19.263], [3.99, 1.113, 21.442], [6.84, 6.363, 23.456], [4.03, 9.864, 23.4], [5.154, 2.834, 19.817], [3.029, 4.37, 14.339], [7.985, 1.114, 23.024], [5.213, 9.93, 19.774], [4.03, 6.361, 23.396], [7.99, 8.112, 23.027], [1.273, 8.113, 21.636], [2.736, 4.611, 23.026], [6.837, 2.865, 23.454], [6.52, 8.112, 21.638], [5.4, 2.864, 21.926], [6.839, 9.862, 23.453], [6.442, 2.696, 18.218], [4.21, 0.373, 15.107], [5.401, 9.862, 21.927], [7.484, 8.289, 17.996], [6.895, 6.353, 16.346], [0.151, 2.864, 21.923], [4.537, 3.389, 14.821], [7.988, 4.614, 23.026], [1.265, 1.112, 21.636], [9.25, 1.245, 19.322], [0.153, 6.364, 21.927], [5.418, 4.541, 17.809], [1.384, 2.841, 17.633], [3.995, 8.119, 21.445], [4.027, 2.863, 23.395], [6.546, 1.176, 11.546], [5.258, 10.577, 13.359], [1.292, 6.726, 16.244], [-0.058, 4.504, 17.721], [4.472, 5.968, 14.921], [4.61, 8.595, 13.302], [8.018, 9.654, 11.948], [1.594, 7.968, 18.497], [6.977, 7.604, 14.072], [1.288, 6.115, 17.942], [9.371, 4.609, 19.379], [7.668, 1.183, 15.633], [8.907, 7.17, 12.219], [9.208, 6.386, 15.11], [6.76, 5.047, 13.711], [2.42, 1.032, 17.529], [9.338, 1.232, 15.278], [9.314, 8.905, 14.201], [3.84, 0.975, 12.496], [-0.209, 10.053, 19.721], [8.5, 5.85, 13.539], [2.494, 0.721, 15.44], [5.935, 4.589, 15.559], [5.261, 6.926, 13.396], [1.105, 7.29, 13.547], [5.116, 1.156, 17.782]]}, "run_times": ["melt and quench of 2 cells with the learned potential PET-MAD, 64 runs (170 atoms): 2,147 to 6,907 s each on 4 vCPUs (AMD EPYC, Intel Xeon).", "r²SCAN relaxation, 126 runs (170 atoms): 148 to 974 s each on 16 vCPUs (AMD EPYC, Intel Xeon).", "HSE06 single point, 4 runs (170 atoms): 543 to 800 s each on 16 vCPUs (AMD EPYC, Intel Xeon)."]}